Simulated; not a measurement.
{"formula": "InAlTe3", "space_group": "P2_1/c", "property": "refractive index and optical absorption", "method": {"name": "r²SCAN+rVV10 by independent particles, moved to HSE06's gap, without excitons, local fields, phonons or spin–orbit coupling", "program": "dft", "known_error": "In our tests on 54 crystals with direct gaps over 1.2 eV, it missed the refractive index measured below the gap by 3% on average, while Abbe numbers were about a quarter too high, and absorption near the edge was often only half the measured."}, "notes": ["If p, d or f levels of Te form a band edge, spin–orbit coupling mixes them, which can brighten a weak or forbidden transition, though not one that parity forbids.", "The onsets share the error of HSE06's gap. In our tests on 150 semiconductors to which it gave 1 to 4 eV, HSE06 missed the measured gap by 0.3 eV on average, and was up to about 1 eV too narrow in ionic ones.", "Coordinates of k are in the reciprocal axes of the conventional cell.", "The remaining notes are on the crystal's structure and ground state.", "Without spin–orbit coupling, a narrow gap in r²SCAN+rVV10 of a compound of Sb, Te, Hg or Tl can be too wide as well as too narrow.", "With spin–orbit coupling a gap in r²SCAN+rVV10 is usually too narrow, so it needn't be nearer the real one than the gap without."], "caution": "Some of these results are doubtful; see the notes after them.", "structure": {"cell": {"a": 7.444, "b": 8.14, "c": 13.379, "beta": 123.32}, "sites": [["In", "4e", 0.074, 0.2452, 0.4971], ["Al", "4e", 0.2849, 0.5317, 0.859], ["Te", "4e", 0.0975, 0.0447, 0.6772], ["Te", "4e", 0.2728, 0.547, 0.661], ["Te", "4e", 0.4464, 0.2485, 0.4815]], "relaxed_in": "r²SCAN+rVV10", "starting_structure": "a calculated one from the Alexandria database"}, "values": {"refractive_index_at_long_wavelengths": 2.92, "electronic_permittivity": 8.51, "refractive_index_at_589_nm": 3.59, "refractive_index_at_589_nm_by_polarisation": {"along b": 3.36, "at 11° from c": 3.5, "at 23° from a": 3.88}, "birefringence_at_long_wavelengths": 0.118, "birefringence_at_589_nm": 0.529, "abbe_number": null, "onset_of_direct_absorption_at_1_per_μm_eV": 1.8, "onset_above_band_gap_eV": 0.49, "onset_of_direct_absorption_at_10_per_μm_eV": 2.14, "direct_absorption_at_589_nm_per_μm": 8.7, "efficiency_of_an_ideal_solar_cell_0.5_μm_thick_by_direct_absorption_percent": 20.3}, "ground_state": {"method": "r²SCAN+rVV10", "program": "dft", "energy_above_hull_meV_per_atom": 33, "magnetic_order": "none"}, "notes_on_the_results": {"notes": ["Every transition is moved up by 0.38 eV, which makes the least direct gap 1.36 eV, as in HSE06. The band gap in HSE06 is 1.31 eV, and without phonons nothing is absorbed between the two.", "The transition across r²SCAN+rVV10's least direct gap, at a point near k = (0, 0.07, 0), is forbidden or nearly so: its Kane energy 2|p|²/m is under 0.01 eV. The first transition at that point whose mean Kane energy is 1 eV or more lies 0.85 eV higher.", "Direct absorption that is under 1 per μm, but can still matter in a thick piece, begins at the least direct gap of 1.36 eV.", "The polarisations' onsets lie close together: their spread, from where one reaches 1 per μm to where all do, is 0.07 eV.", "Up to 8 eV, the mean ε₂, smoothed by 0.1 eV, has peaks of 8.9 at 3.4 eV and 12 at 5.2 eV.", "Light of 589 nm lies above the direct gap, so the index there is the real part of a complex one, which we haven't tested and which can change fast with the wavelength. The mean index doesn't rise from 656 nm to 486, where it is 3.47 and 3.42, so it has no Abbe number.", "Sunlight (AM1.5G) offers 35.6 mA/cm² above the band gap of 1.31 eV, of which a film 500 nm thick on a mirror, with no reflection at its front, absorbs 22.0. With only the radiative loss of a perfect absorber with that gap, a film's efficiency would be 20.3%.", "Spin–orbit coupling, which is left out, narrows the least direct gap by 0.22 eV, and may move the onsets by as much. The absorption at 589 nm could then be much stronger.", "The remaining notes are on the crystal's structure and ground state.", "Another structure of this formula, one from our own calculations in space group Cc, lies 32 meV per atom below the crystal."]}, "run_times": {"this_property": ["HSE06 single point with band energies (20 atoms, 18 k-points, bands at 10 k-points): 52 s on 32 vCPUs (Intel Xeon).", "r²SCAN+rVV10 single point with independent-particle optics (20 atoms, 60 k-points, 244 bands, k·p interpolation between the k-points): 37 s on 16 vCPUs (AMD EPYC).", "r²SCAN+rVV10 single point with independent-particle optics (20 atoms, 60 k-points, 1 k-point for the optics, 33 empty bands): 19 s on 16 vCPUs (AMD EPYC).", "Together these used 43 vCPU-minutes."]}}